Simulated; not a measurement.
{"material": "amorphous Hf₆₉Y₁₇Si₉Al₅ oxide", "family": "amorphous high-κ oxides", "design": {"base": "Hf", "second": "Y", "second_percent": 17, "third": "Al", "third_percent": 5, "fourth": "Si", "fourth_percent": 9, "nitrogen": 0}, "nominal_atomic_percent": {"Al": 1.73, "Hf": 23.88, "O": 65.4, "Si": 3.11, "Y": 5.88}, "method": "One cell of this glass, which learned potentials quenched from the melt and DFT then relaxed. One cell's values scatter about the glass's. Springs kept the hot anions from pairing. So fast a quench leaves more disorder than a real glass has, and the composition may really crystallise or unmix. VASP then calculated the cells in r²SCAN+rVV10 at one k-point, without spin. A cell counts as relaxed if no force is over 0.15 eV/Å. A learned potential proposes how the ions follow a strain or a field, and directions in which it slides are pinned. That can leave one cell's modulus a fifth too high. The moduli are Voigt's averages, an upper bound. Neighbours are counted within 1.32 times the cation's usual distance to its three nearest anions, and their means are over the cations. The mean bond length averages each kind of bond's median. The formation energy is from the elements' crystals and molecules, whose runs had their own cutoff and k-meshes, with no correction. The electrons' responses are plain r²SCAN's. The spectrum is of independent electrons on a finer mesh, with the empty bands raised by HSE06's shift. Tauc's line is fitted where α is 30,000 to 200,000 per cm, and no gap is given where it ends well below the cells' lowest transitions. The index is at 633 nm, from ε∞ in a finite field, with that spectrum's dispersion.", "check_against_measurements": {"summary": "Against measurements on dense films and bulk glasses of oxides and oxynitrides, this method's mean error, and its root-mean-square error in a change, were: density 1% low and 5% (45 cases); Young's modulus 18% low and 21% (29 cases); index 1% high and 3% (34 cases); dielectric constant κ 3% low and 37% (76 cases); Tauc gap 13% low and 23% (31 cases, and 1 with no value). Over amorphous materials of all sorts, they were 1% high and 2% for 50 bond lengths, and 1% high and 13% for 53 coordination numbers. No formation energy or thermal conductivity was compared.", "properties": {"density": {"bar": "met", "least_change_taken_as_resolved": "12%"}, "Young's modulus": {"bar": "missed, with an error in a change of 21% (23% among films), against a bar of 11% and 64% for predicting no change", "least_change_taken_as_resolved": "26%"}, "refractive index": {"bar": "missed, with an error in a change of 4.1% among films, against a bar of 3.5% and 19% for predicting no change", "least_change_taken_as_resolved": "7%"}, "dielectric constant κ": {"bar": "missed, with an error in a change of 37% (45% among films), against a bar of 15% and 90% for predicting no change", "least_change_taken_as_resolved": "57%"}, "Tauc gap": {"bar": "missed, with an error in a change of 23%, against a bar of 9% and 39% for predicting no change", "least_change_taken_as_resolved": "26%"}, "mean bond length": {"bar": "missed, with an error in a change of 2.7% among films, against a bar of 2% and 22% for predicting no change", "least_change_taken_as_resolved": "4%"}, "mean coordination number": {"bar": "missed, with an error in a change of 13% (15% among films), against a bar of 10% and 69% for predicting no change", "least_change_taken_as_resolved": "17%"}}}, "atoms_in_the_cell": {"Al": 2, "Hf": 24, "O": 66, "Si": 3, "Y": 6}, "density_g_per_cm3": 7.974, "youngs_modulus_gpa": 145.915, "mean_coordination": 6.086, "mean_bond_length_angstrom": 2.106, "formation_energy_ev_per_atom": -3.669, "bulk_modulus_gpa": 128.444, "shear_modulus_gpa": 55.665, "failures": [], "structure_from_the_learned_potential": {"cubic_cell_side_angstrom": 10.801, "positions_angstrom": {"Al": [[0.329, 2.976, 0.498], [3.725, 4.845, 5.357]], "Hf": [[9.295, 9.311, 1.772], [1.633, 9.003, 1.457], [8.148, 1.577, 3.149], [4.463, 2.026, 4.599], [5.989, 9.567, 2.037], [0.545, 6.17, 10.32], [1.474, 2.055, 5.972], [7.88, 2.29, 10.533], [6.351, 6.864, 4.95], [3.739, 9.572, 4.751], [0.517, 10.796, 9.465], [7.365, 7.148, 0.124], [4.063, 6.1, 9.997], [7.196, 1.649, 6.156], [9.39, 7.643, 7.307], [3.535, 0.935, 1.626], [9.18, 4.568, 5.306], [1.442, 4.437, 2.951], [6.026, 7.788, 7.791], [5.444, 3.712, 1.214], [3.746, 9.586, 9.866], [8.067, 10.212, 9.263], [3.064, 2.605, 9.254], [9.898, 10.659, 6.329]], "O": [[6.081, 6.268, 9.407], [2.19, 3.113, 7.513], [0.576, 0.814, 7.339], [4.59, 8.447, 6.22], [4.654, 0.052, 3.21], [4.796, 10.482, 0.664], [5.582, 8.335, 3.659], [4.186, 7.843, 8.798], [10.052, 8.804, 5.741], [7.698, 10.286, 2.725], [6.212, 3.46, 10.265], [8.268, 3.504, 8.944], [8.657, 7.357, 1.768], [10.705, 9.652, 0.3], [10.697, 4.41, 9.198], [8.674, 5.65, 7.731], [4.821, 5.69, 4.222], [2.221, 5.992, 9.257], [9.055, 5.832, 10.389], [1.207, 2.03, 10.061], [0.921, 2.438, 2.232], [7.737, 3.538, 6.295], [6.097, 1.934, 7.945], [8.867, 3.358, 3.668], [5.319, 0.461, 6.167], [6.898, 0.68, 10.154], [6.998, 2.354, 1.664], [4.124, 4.304, 9.007], [1.832, 0.151, 2.565], [6.457, 1.875, 4.28], [2.039, 8.829, 5.501], [2.046, 9.533, 8.728], [1.028, 4.572, 0.874], [3.164, 8.052, 0.326], [7.728, 9.217, 0.345], [9.884, 0.63, 2.322], [0.359, 0.999, 4.586], [3.848, 2.417, 0.3], [8.684, 0.866, 5.03], [10.788, 3.493, 5.986], [0.074, 8.92, 2.926], [7.818, 8.088, 8.888], [7.9, 5.85, 4.287], [9.441, 0.847, 9.858], [2.294, 6.094, 3.379], [10.367, 6.242, 5.96], [4.234, 2.638, 2.698], [7.457, 7.962, 6.312], [2.645, 5.899, 6.276], [0.187, 7.059, 8.432], [2.519, 3.534, 4.596], [0.766, 7.236, 1.087], [5.702, 9.912, 8.477], [6.756, 5.33, 1.381], [5.739, 6.055, 6.75], [10.588, 5.25, 3.546], [3.833, 0.818, 8.613], [9.427, 3.197, 0.795], [4.738, 3.475, 5.95], [2.324, 10.621, 0.166], [8.107, 0.219, 7.335], [4.027, 5.231, 0.992], [2.986, 0.785, 5.247], [9.956, 9.585, 8.257], [5.675, 7.823, 1.006], [2.968, 8.67, 3.026]], "Si": [[5.242, 0.559, 7.813], [9.129, 4.832, 9.052], [0.52, 1.004, 2.979]], "Y": [[6.197, 4.222, 8.012], [4.138, 6.877, 2.472], [2.507, 7.858, 7.357], [0.688, 7.443, 4.372], [8.768, 5.069, 2.146], [0.973, 4.994, 7.32]]}}, "structure_relaxed_by_dft": {"cubic_cell_side_angstrom": 10.778, "positions_angstrom": {"Al": [[0.337, 2.977, 0.492], [3.733, 4.829, 5.353]], "Hf": [[9.272, 9.293, 1.77], [1.625, 8.972, 1.453], [8.13, 1.571, 3.151], [4.455, 2.023, 4.587], [5.976, 9.552, 2.006], [0.533, 6.164, 10.305], [1.472, 2.048, 5.973], [7.866, 2.283, 10.517], [6.349, 6.853, 4.929], [3.739, 9.564, 4.727], [0.524, 0.002, 9.446], [7.333, 7.123, 0.129], [4.043, 6.111, 9.982], [7.175, 1.64, 6.148], [9.363, 7.63, 7.301], [3.513, 0.934, 1.62], [9.164, 4.548, 5.304], [1.469, 4.438, 2.93], [6.016, 7.765, 7.775], [5.424, 3.702, 1.211], [3.732, 9.554, 9.836], [8.047, 10.189, 9.256], [3.072, 2.616, 9.235], [9.87, 10.632, 6.324]], "O": [[6.063, 6.249, 9.383], [2.19, 3.11, 7.501], [0.568, 0.817, 7.339], [4.596, 8.438, 6.188], [4.654, 0.071, 3.2], [4.762, 10.457, 0.652], [5.599, 8.305, 3.623], [4.168, 7.823, 8.756], [10.034, 8.782, 5.729], [7.672, 10.283, 2.714], [6.208, 3.466, 10.244], [8.256, 3.475, 8.919], [8.623, 7.342, 1.775], [10.668, 9.615, 0.289], [10.68, 4.394, 9.191], [8.65, 5.638, 7.724], [4.831, 5.658, 4.209], [2.206, 5.959, 9.235], [9.029, 5.815, 10.377], [1.217, 2.026, 10.045], [0.938, 2.439, 2.226], [7.721, 3.529, 6.285], [6.091, 1.925, 7.948], [8.869, 3.343, 3.668], [5.3, 0.46, 6.156], [6.872, 0.665, 10.168], [6.986, 2.37, 1.67], [4.121, 4.304, 8.992], [1.822, 0.145, 2.564], [6.446, 1.881, 4.272], [2.041, 8.806, 5.446], [2.04, 9.517, 8.693], [1.046, 4.566, 0.866], [3.113, 8.0, 0.287], [7.694, 9.191, 0.358], [9.866, 0.636, 2.303], [0.353, 1.005, 4.582], [3.855, 2.407, 0.297], [8.662, 0.856, 5.023], [10.774, 3.482, 5.972], [0.074, 8.914, 2.925], [7.803, 8.069, 8.877], [7.9, 5.84, 4.276], [9.421, 0.851, 9.842], [2.306, 6.099, 3.384], [10.339, 6.224, 5.96], [4.217, 2.641, 2.689], [7.446, 7.943, 6.295], [2.649, 5.881, 6.263], [0.181, 7.052, 8.424], [2.531, 3.525, 4.589], [0.738, 7.204, 1.122], [5.682, 9.886, 8.467], [6.72, 5.35, 1.388], [5.728, 6.044, 6.723], [10.587, 5.235, 3.542], [3.811, 0.817, 8.6], [9.413, 3.192, 0.8], [4.743, 3.461, 5.959], [2.302, 10.588, 0.161], [8.083, 0.207, 7.33], [4.003, 5.212, 0.988], [2.975, 0.78, 5.23], [9.932, 9.558, 8.243], [5.615, 7.823, 0.942], [3.008, 8.675, 2.968]], "Si": [[5.224, 0.559, 7.807], [9.109, 4.808, 9.04], [0.518, 1.009, 2.975]], "Y": [[6.187, 4.22, 7.995], [4.147, 6.853, 2.464], [2.495, 7.85, 7.314], [0.655, 7.401, 4.35], [8.744, 5.058, 2.154], [0.977, 4.987, 7.317]]}}, "run_times": ["melt and quench on the learned potential PET-MAD-S 1.6 (with VASP's single points, to correct its pressure), 6 runs (99 to 101 atoms): 5,956 to 7,505 s each on 4 vCPUs (AMD EPYC).", "r²SCAN+rVV10 relaxation in VASP, 6 runs (99 to 101 atoms): 261 to 646 s each on 16 vCPUs (AMD EPYC, Intel Xeon).", "r²SCAN response to a field in VASP, 4 runs (99 to 101 atoms): 1,023 to 3,679 s each on 16 vCPUs (AMD EPYC, Intel Xeon).", "r²SCAN+rVV10 force constants in VASP, 4 runs (99 to 101 atoms): 654 to 1,252 s each on 16 vCPUs (AMD EPYC, Intel Xeon).", "r²SCAN+rVV10 elastic constants in VASP, 6 runs (99 to 101 atoms): 971 to 1,570 s each on 16 vCPUs (AMD EPYC, Intel Xeon).", "HSE06 levels in VASP, 4 runs (99 to 101 atoms): 232 to 386 s each on 16 vCPUs (AMD EPYC, Intel Xeon).", "r²SCAN optical spectrum in VASP, 4 runs (99 to 101 atoms): 630 to 951 s each on 16 vCPUs (AMD EPYC, Intel Xeon)."]}